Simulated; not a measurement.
{"formula": "Ag2Zn5Ga5", "space_group": "C2/m", "property": "plasma frequency and Fermi velocity", "method": {"name": "r²SCAN", "program": "The DFT code and BoltzTraP2 26.3.1", "known_error": "In our tests on 28 metals, its plasma frequencies missed the measured ones by 13% in the median and were mostly too high, most of all in the magnets Fe and FeSn, at 1.7 and 2.6 times the measured."}, "notes": ["BoltzTraP2 interpolated the bands from 12816 irreducible k-points. The sums over the Fermi surface are at 300 K, without spin–orbit coupling. The plasma frequency is Drude's, unscreened. All electrons are taken to have one mean free path λ, which isn't calculated. Correlations that make electrons heavier are left out."], "caution": "The crystal's structure or ground state is in some doubt; see the notes after the results.", "structure": {"cell": {"a": 12.672, "b": 2.872, "c": 10.975, "beta": 90.69}, "sites": [["Ag", "4i", -0.0438, 0, 0.766], ["Zn", "2a", 0, 0, 0], ["Zn", "4i", 0.1376, 0, 0.6404], ["Zn", "4i", 0.3245, 0, 0.9141], ["Ga", "2d", 0, 0.5, 0.5], ["Ga", "4i", 0.1915, 0, 0.4011], ["Ga", "4i", 0.3509, 0, 0.1534]], "relaxed_in": "r²SCAN", "starting_structure": "a calculated one from the Alexandria database"}, "values": {"plasma_frequency_eV": 6.37, "rms_fermi_velocity_1e5_m_per_s": 9.76, "resistivity_times_mean_free_path_1e-16_ohm_m2": 12.7, "lowest_plasma_frequency_eV": 5.19, "highest_plasma_frequency_eV": 7.65, "resistivity_times_mean_free_path_along_best_axis_1e-16_ohm_m2": 9.2, "resistivity_times_mean_free_path_along_worst_axis_1e-16_ohm_m2": 18.0}, "ground_state": {"method": "r²SCAN", "program": "dft", "energy_above_hull_meV_per_atom": 123, "magnetic_order": "none"}, "notes_on_the_results": {"notes": ["The plasma frequency is 7.65 eV along b, 6.01 at 5° from the normal to the bc plane and 5.19 at 5° from c, with a root mean square of 6.37. On their own k-mesh, these sums have 0.27 states per eV and atom at the Fermi level.", "The resistivity times λ is 9.20 × 10⁻¹⁶ Ω m² along b, 13.8 at 3° from the normal to the bc plane and 18.0 at 3° from c, with a harmonic mean of 12.7.", "The remaining notes are on the crystal's structure and ground state.", "The crystal's relaxation moved far from the starting structure."]}, "run_times": {"this_property": ["r²SCAN single point with band energies, 32 runs (12 atoms, 225 k-points): from 15 s (bands at 124 k-points) to 88 s (bands at 915 k-points) on 16 vCPUs (Intel Xeon), summing to 20 min.", "BoltzTraP2, band interpolation and Boltzmann transport, 4 runs (12 atoms): from 13 s (7 bands, 124 irreducible k-points) to 45 s (8 bands, 2,093 irreducible k-points) on 4 vCPUs (Intel Xeon), summing to 94 s.", "BoltzTraP2, band interpolation and Boltzmann transport, 2 runs (12 atoms, 8 bands): 2.1 min (6,170 irreducible k-points) and 7.7 min (12,816 irreducible k-points) on 32 vCPUs.", "Together these used 11 vCPU-hours."]}}